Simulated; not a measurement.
{"formula": "BaMgPt2Zn", "space_group": "I-4m2", "property": "optical response and colour of a metal", "method": {"name": "r²SCAN", "program": "dft", "known_error": "In our tests on 21 metals, its reflectance near 633 nm missed the measured one by 4 percentage points in the median, but by 19 to 28 in copper, TiN and AuAl₂, and in an earlier test by 38 in VN."}, "notes": ["The spectrum is that of independent particles, without local fields or spin–orbit coupling. The free electrons' damping isn't calculated, but taken as 0.1 eV. The transitions between bands are smeared by 0.1 eV, and their lifetimes, which would smooth peaks and dips, are left out.", "A reflectance is a flat surface's at normal incidence, and the colour is that of its mirror reflection in daylight. They and ε are means over polarisations. The film is free-standing and has that mean ε, and the sunlight is AM1.5G. The sphere is far smaller than the wavelength, and a value for a range is a mean over photon energy.", "The lowest plasmon is taken as the first energy at which ε₁ rises through zero with an ε₂ under 2, or under 5 if that zero is sharp. The strongest peak of energy loss can lie far higher."], "values": {"unscreened_plasma_energy_of_free_electrons_eV": 3.95, "least_unscreened_plasma_energy_over_polarisations_eV": 3.9, "polarisation_of_plasmon_and_onset": "along c", "lowest_plasmon_eV": 6.16, "interband_onset_eV": null, "reflectance_percent": {"450 nm": 47, "550 nm": 47, "633 nm": 48, "650 nm": 47}, "permittivity_at_633_nm": {"ε1": 1.1, "ε2": 13}, "interband_ε2": {"0.5 eV": 74, "0.75 eV": 52, "1 eV": 32, "1.25 eV": 23, "1.5 eV": 14, "2 eV": 13, "3 eV": 11, "5 eV": 4.2}, "colour_CIELAB": {"L*": 74, "a*": 1, "b*": 0, "C*": 1}, "sunlight_absorbed_by_an_opaque_piece_percent": 43, "daylight_through_a_10_nm_film_percent": 34, "width_of_hyperbolic_range_eV": 0.0, "absorption_of_a_small_sphere_in_water_um2_per_um3": {"400 to 700 nm": 19, "700 to 1350 nm": 7.6}, "mean_interband_ε2_from_800_to_2500_nm": 37}, "structure": {"cell": {"a": 4.312, "c": 11.638}, "sites": [["Ba", "2a", 0, 0, 0], ["Mg", "2c", 0, 0.5, 0.25], ["Pt", "4e", 0, 0, 0.3823], ["Zn", "2d", 0, 0.5, 0.75]], "relaxed_in": "r²SCAN", "starting_structure": "a calculated one from the Open Quantum Materials Database"}, "ground_state": {"method": "r²SCAN", "program": "dft", "energy_above_hull_meV_per_atom": 33, "magnetic_order": "none"}, "notes_on_the_results": {"notes": ["The free electrons' plasma energy is 3.95 eV (3.9 across c and 4.1 along c). The plasmon is given for light polarised along c, since no other principal axis has a lower one. That polarisation's ε₁ first rises through zero at 0.32 eV, but with an ε₂ of 92 that is too damped to count as a plasmon. The lowest zero that is sharp, or has little loss, is the plasmon at 6.16 eV. By axis, the lowest plasmons are: none under 8 eV (a zero at 1.65 eV is too damped) across c and 6.16 eV (a zero at 0.32 eV is too damped) along c.", "Up to 8 eV, the mean ε₂ of the transitions between bands has local peaks of 72 at 0.6 eV and 13 at 2.1 eV. For light polarised along c, the ε₂ of the transitions between bands is already over 1 at 0.3 eV, the lowest energy that is looked at, so no onset is given. A clear window, in which it stays under 1 just above the plasmon, is looked for only where the plasmon lies under 5 eV.", "At 633 nm, by axis, ε is 4.8 + 13i across c and −6.3 + 13i along c. Depending on the polarisation, it reflects 42% across c and 59% along c, a contrast of 17 points.", "The absorption of a small sphere of it in water has no strong, clear peak between 0.5 and 5 eV, but rises to 131 μm² per μm³ by 5 eV. The sphere's plasmon needs ε₁ near −3.5 and a small ε₂.", "From 1.66 eV to 3.46 eV, ε₁ is negative for one polarisation and positive for another, and that is the widest of several such stretches. But to count as hyperbolic it has to be larger in size than ε₂ in both, and no such range is 0.05 eV wide. Within that stretch it comes nearest at 1.88 eV, where ε is 5.0 + 12i across c and −7.4 + 12i along c."]}, "run_times": {"this_property": ["r²SCAN single point with independent-particle optics (5 atoms, 576 k-points, 82 bands, k·p interpolation between the k-points): 70 s on 4 vCPUs (AMD EPYC)."]}}